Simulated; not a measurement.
{"formula": "Sr3Ca12Mg", "space_group": "P4/mmm", "property": "optical response and colour of a metal", "method": {"name": "r²SCAN", "program": "dft", "known_error": "In our tests on 21 metals, its reflectance near 633 nm missed the measured one by 4 percentage points in the median, but by 19 to 28 in copper, TiN and AuAl₂, and in an earlier test by 38 in VN."}, "notes": ["The spectrum is that of independent particles, without local fields or spin–orbit coupling. The free electrons' damping isn't calculated, but taken as 0.1 eV. The transitions between bands are smeared by 0.1 eV, and their lifetimes, which would smooth peaks and dips, are left out.", "A reflectance is a flat surface's at normal incidence, and the colour is that of its mirror reflection in daylight. They and ε are means over polarisations. The film is free-standing and has that mean ε, and the sunlight is AM1.5G. The sphere is far smaller than the wavelength, and a value for a range is a mean over photon energy.", "The lowest plasmon is taken as the first energy at which ε₁ rises through zero with an ε₂ under 2, or under 5 if that zero is sharp. The strongest peak of energy loss can lie far higher."], "structure": {"cell": {"a": 5.652, "c": 21.975}, "sites": [["Sr", "1a", 0, 0, 0], ["Sr", "2g", 0, 0, 0.2617], ["Ca", "1c", 0.5, 0.5, 0], ["Ca", "1d", 0.5, 0.5, 0.5], ["Ca", "2h", 0.5, 0.5, 0.2644], ["Ca", "4i", 0, 0.5, 0.1314], ["Ca", "4i", 0, 0.5, 0.3936], ["Mg", "1b", 0, 0, 0.5]], "relaxed_in": "r²SCAN", "starting_structure": "a calculated one from the Alexandria database"}, "values": {"unscreened_plasma_energy_of_free_electrons_eV": 2.97, "least_unscreened_plasma_energy_over_polarisations_eV": 2.57, "polarisation_of_plasmon_and_onset": "across c", "lowest_plasmon_eV": 4.14, "interband_onset_eV": null, "width_of_clear_window_above_plasmon_eV": 0.0, "reflectance_percent": {"450 nm": 65, "550 nm": 76, "633 nm": 79, "650 nm": 79}, "permittivity_at_633_nm": {"ε1": -9.2, "ε2": 4.1}, "interband_ε2": {"0.5 eV": 45, "0.75 eV": 20, "1 eV": 17, "1.25 eV": 15, "1.5 eV": 9.2, "2 eV": 3.7, "3 eV": 2.0, "5 eV": 2.6}, "plasmonic_quality_−ε1/ε2_at_633_nm": 2.2, "colour_CIELAB": {"L*": 90, "a*": -2, "b*": 10, "C*": 10}, "sunlight_absorbed_by_an_opaque_piece_percent": 25, "daylight_through_a_10_nm_film_percent": 65, "width_of_hyperbolic_range_eV": 0.0, "absorption_of_a_small_sphere_in_water_um2_per_um3": {"400 to 700 nm": 80, "700 to 1350 nm": 6.1}, "mean_interband_ε2_from_800_to_2500_nm": 19}, "ground_state": {"method": "r²SCAN", "program": "dft", "energy_above_hull_meV_per_atom": 31, "magnetic_order": "none"}, "notes_on_the_results": {"notes": ["The free electrons' plasma energy is 2.97 eV (3.1 across c and 2.6 along c). The plasmon is given for light polarised across c, where the crystal conducts best. With the transitions between bands, the lowest plasmon lies at 4.14 eV, where that polarisation's ε₁ rises through zero and ε₂, with the free electrons' part, is 1.3. By axis, the lowest plasmons are: 4.14 eV across c and 4.17 eV along c.", "Up to 8 eV, the mean ε₂ of the transitions between bands has a local peak of 2.7 at 5.6 eV. For light polarised across c, the ε₂ of the transitions between bands is already over 1 at 0.3 eV, the lowest energy that is looked at, so no onset is given. It is over 1 at the plasmon, so no clear window, in which it would stay under 1, opens there.", "Between 0.5 and 5 eV, a small sphere of it in water absorbs with its most prominent peak at 2.72 eV, where its cross-section for each volume is 156 μm² per μm³ and ε is −3.3 + 1.8i. The sphere's plasmon needs ε₁ near −3.5 and a small ε₂.", "From 5.32 eV to 5.43 eV, ε₁ is negative for one polarisation and positive for another, and that is the widest of several such stretches. But to count as hyperbolic it has to be larger in size than ε₂ in both, and no such range is 0.05 eV wide. Within that stretch it comes nearest at 5.36 eV, where ε is 0.04 + 2.4i across c and −0.18 + 2.3i along c."]}, "run_times": {"this_property": ["r²SCAN single point with independent-particle optics (16 atoms, 98 k-points, 341 bands, k·p interpolation between the k-points): 4.4 min on 4 vCPUs (AMD EPYC)."]}}